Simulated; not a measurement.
{"fragment": "Al(C2H5)I2", "formula": "AlC2H5I2", "face": "Al₃Ti(110)", "about": "Part of a network of reactions for the thermal atomic layer deposition of Al3Ti on itself. The slab was cut from the crystal at rev-vdW-DF2's lattice (a = 3.833, c = 8.610 Å), and is 8.1 Å thick, with its lowest 57% of atoms held and Al outermost. In rev-vdW-DF2 it had the lowest surface energy of 23 endings of 9 low-index faces that aren't polar, each in its smallest cell, at chemical potentials midway between those of the film's equilibria with its two neighbouring solids. In rev-vdW-DF2's tests of this slab with Cl, CO and an adatom, a finer k-mesh than the energies' moved an energy of adsorption by up to 0.03 eV (1.9%), a wider cell (where the site was the same) by 0.007 eV (0.5%), and more held layers by 0.07 eV (4.5%), where the percentages are of those energies' mean size.", "method": "Plane-wave PAW DFT. rev-vdW-DF2 made the structures and vibrations, from starts that learned potentials proposed, and r²SCAN+rVV10, optB88-vdW and RPBE are single points on those structures. optB88-vdW is close kin to rev-vdW-DF2, so their agreement shows little, and RPBE has no dispersion, so it binds large fragments too weakly. A star marks what is adsorbed. Each fragment is alone in its cell on a clean face, where a film that grows is crowded and rough. Energies are electronic, with no zero-point energy unless they say so. The slab is Al66Ti18, with its lowest 48 atoms held, in a cell of 1.40 nm² by 25 Å, with a dipole correction. Its k-mesh is 2×2 shifted for structures and 3×3 shifted for energies, which are extrapolated from a Gaussian smearing of 0.2 eV. Each energy had a search for lower electronic states. rev-vdW-DF2's also tested for a magnet, and the other methods have spin only where it found one. Free molecules and solids were relaxed in rev-vdW-DF2 too, in cells and meshes of their own, and each method has one cutoff for them and the slab. Atoms count as bonded within 1.22 times the sum of their covalent radii plus 0.1 Å, and hollows of different stacking aren't told apart. Wavenumbers are with the slab held still, so by the reduced mass the stretch of a bond to one of its atoms is too low, by up to about half where that atom is much the lighter.", "search": "The learned potential PET-MAD relaxed 112 starts, which were made by docking it at random sites. It then tried 96 changes to the lowest. Another learned potential relaxed 144 more starts. DFT relaxed 5 of the proposed structures.", "known_errors": ["Against 9 binding energies of H, O and small molecules on Ru, Rh and Ir, derived from measurements, the mean absolute error was 0.33 eV (29% of the mean size) in rev-vdW-DF2, 0.49 (43%) in r²SCAN+rVV10, 0.33 (29%) in optB88-vdW and 0.29 (25%) in RPBE. In rev-vdW-DF2, all of them were too strong. RPBE's error is mostly that of NH₃ and two alkanes, which it binds too weakly or not at all. In rev-vdW-DF2, 7 differences between them of over 0.2 eV (0.61 on average) were 25% off, and 100% had the right sign. So rev-vdW-DF2 missed our pass mark (0.2 eV and 25%, with differences under 50% off and 85% right in sign). Trends between faces are barely tested. No measured case had a halogen, a precursor or a large ligand, or was on Mo or a compound.", "In all 26 whole reactions that were checked against tabulated enthalpies (of metal halides, carbonyls and RuO₄), all four methods put the way from the gaseous precursor to the film too far uphill, by a mean 1.6 to 1.9 eV a molecule (47% to 57% of the mean size). Their spread doesn't show this error, and how it's shared among the steps is unknown.", "A random 75 early fragments were searched again, about three times as hard and from another seed. In rev-vdW-DF2 that found a state over 0.1 eV lower (3% of a mean formation energy) in 6 of them, by at most 0.8 eV. The larger ones among them had had about 50 to 65 starts on PET-MAD, where later ones have 112."], "first_starts_that_became_something_else_on_PET-MAD": {"Al(C2H5)I* + I*": 24, "Al(C2H5)* + 2 I*": 4}, "adsorption_energy_eV": {"reaction": "Al(C2H5)I2(g) → Al(C2H5)I2*", "rev-vdW-DF2": -2.07, "r²SCAN+rVV10": -2.15, "optB88-vdW": -2.06, "RPBE": -0.96, "range": "1.19 eV, 66% of their mean size (0.09 eV without RPBE)", "signs": "agree"}, "formation_energy_eV": {"reaction": "Al(solid) + 2 CH4(g) + 2 HI(g) → Al(C2H5)I2* + 2.5 H2(g)", "rev-vdW-DF2": -2.61, "r²SCAN+rVV10": -2.61, "optB88-vdW": -2.82, "RPBE": -1.28, "range": "1.54 eV, 66% of their mean size (0.21 eV without RPBE)", "signs": "agree"}, "desorption": {"about": "Whole, by detailed balance with an ideal gas, assuming that every collision sticks with no barrier, on 15 sites a nm². It may react sooner. The adsorbate's atoms vibrate harmonically on a rigid slab, with imaginary modes and those under 50 cm⁻¹ raised to that, which understates the entropy of what is loosely bound.", "°C": [200, 300, 400], "rev-vdW-DF2_zero_point_change_on_adsorbing_eV": -0.0, "free_energy_of_adsorption_at_10_Pa_eV": {"rev-vdW-DF2": [-0.67, -0.38, -0.1], "r²SCAN+rVV10": [-0.74, -0.45, -0.18], "optB88-vdW": [-0.65, -0.37, -0.09], "RPBE": [0.45, 0.73, 1.01]}, "log10_rate_constant_per_s": {"rev-vdW-DF2": [-3.4, 0.3, 2.8], "r²SCAN+rVV10": [-4.2, -0.4, 2.3], "optB88-vdW": [-3.3, 0.4, 2.9], "RPBE": [8.4, 10.0, 11.1], "range": [12.6, 10.4, 8.8], "range_without_RPBE": [0.9, 0.8, 0.6]}}, "in_rev-vdW-DF2": {"bonded": "Al to 4 Al and 1 Ti; I to 1 Al (×2)", "bonds_to_the_slab_Å": {"Al1–Ti(s)": [2.75], "Al1–Al(s)": [2.95, 2.98, 2.98, 3.02], "I9–Al(s)": [2.71], "I10–Al(s)": [2.72]}, "own_bonds_Å": {"Al1–C2": 2.0, "C2–C5": 1.53, "Al1–I9": 3.0, "Al1–I10": 2.92}, "bader_charge_e": -1.04, "bader_charges_e": {"Al1": 1.07, "C2": -0.64, "C5": 0.02, "I9": -0.69, "I10": -0.71}, "work_function_eV": {"clean": 4.3, "with_it": 4.61}, "d_band_centre_of_the_bonded_atoms_when_clean_eV": 1.23, "largest_move_of_a_slab_atom_Å": 0.11, "wavenumbers_cm-1": "15 21 33 47 64 89 99 102 118 146 172 182 237 264 548 595 896 931 986 1155 1207 1351 1382 1433 1446 2894 2902 2946 2961 2969", "structure_Å": "Al1 0.00 0.00 1.51; C2 -1.26 0.40 3.01; H3 -1.52 1.48 2.96; H4 -0.67 0.29 3.94; C5 -2.53 -0.44 3.09; H6 -3.14 -0.18 3.97; H7 -3.17 -0.29 2.21; H8 -2.31 -1.52 3.16; I9 2.00 1.88 2.74; I10 1.24 -2.30 2.81; Ti(s) 0.11 -0.03 -1.23; Al(s) 1.50 2.14 0.09; Al(s) -1.27 -2.19 -0.06; Al(s) -1.27 2.16 -0.06; Al(s) 1.52 -2.20 0.11"}, "run_times": ["a search for a fragment's poses with the learned potential PET-MAD (94 atoms): 898 s on 16 vCPUs (Intel Xeon).", "relaxations with a learned potential, and not DFT (94 atoms): 35 s on one shared H100.", "rev-vdW-DF2 relaxation of a slab, 6 runs (84 to 94 atoms): 22 to 294 s each on 16 vCPUs (AMD EPYC).", "rev-vdW-DF2 single point on a slab, with a search for lower electronic states, 3 runs (84 to 94 atoms): 16 to 689 s each on 16 vCPUs (AMD EPYC, Intel Xeon).", "r²SCAN+rVV10 single point on a slab, with a search for lower electronic states, 2 runs (84 to 94 atoms): 87 to 109 s each on 16 vCPUs (AMD EPYC).", "optB88-vdW single point on a slab, with a search for lower electronic states, 2 runs (84 to 94 atoms): 23 to 36 s each on 16 vCPUs (AMD EPYC).", "RPBE single point on a slab, with a search for lower electronic states, 2 runs (84 to 94 atoms): 21 to 38 s each on 16 vCPUs (AMD EPYC).", "rev-vdW-DF2 force constants of an adsorbate by finite differences in the DFT code, 2 runs (94 atoms): 408 to 1,324 s each on 16 vCPUs (AMD EPYC, Intel Xeon)."]}